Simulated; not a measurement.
{"formula": "CuAu2ZnGa", "space_group": "P2_1/m", "property": "Mössbauer parameters", "of": {"nucleus": "197Au"}, "method": {"name": "r²SCAN", "program": "dft", "known_error": "Those of linear gold(I) were 11 to 38% too small, and those of square-planar gold(III) up to 1.9 mm/s off, most of all where the measured one is near zero."}, "notes": ["Spin–orbit coupling is left out, which can move the gradients at and beside Au. In our tests it moved some heavy elements' by next to nothing, and Bi's in Bi₂Se₃ by over half.", "Where the asymmetry is near 1, the signs and Vzz's axis say little."], "caution": "Some of these results are doubtful; see the notes after them.", "values": {"sites": {"Au1": {"isomer_shift_mm_per_s": null, "quadrupole_splitting_mm_per_s": 0.27, "Vzz_1e21_V_per_m2": 2.26, "asymmetry": 0.9, "Vzz_axis": "along b"}, "Au2": {"isomer_shift_mm_per_s": null, "quadrupole_splitting_mm_per_s": 0.6, "Vzz_1e21_V_per_m2": 5.64, "asymmetry": 0.16, "Vzz_axis": "along b"}}}, "structure": {"cell": {"a": 6.332, "b": 3.756, "c": 6.412, "beta": 89.69}, "sites": [["Cu", "2e", 0.2148, 0.25, 0.2582], ["Au", "2e", 0.6722, 0.25, 0.4689], ["Au", "2e", 0.8226, 0.25, 0.0348], ["Zn", "2e", 0.0514, 0.25, 0.6605], ["Ga", "2e", 0.4581, 0.25, 0.8287]], "relaxed_in": "r²SCAN", "starting_structure": "a calculated one from the Alexandria database"}, "ground_state": {"method": "r²SCAN", "program": "dft", "energy_above_hull_meV_per_atom": 60, "magnetic_order": "none"}, "notes_on_the_results": {"notes": ["The parameters are for atoms at rest. Velocities are for the γ ray of 77.3 keV. The splitting has the sign of eQVzz, for the ground level's tabulated quadrupole moment Q of +547 mb (Stone, IAEA, INDC(NDS)-0833, 2021). A site's number counts its element's sites in the structure's order.", "At Au1 the isomer shift comes out as +1.84 mm/s.", "At Au1, a coarser mesh of k-points changes the quadrupole splitting by 0.01 mm/s.", "At Au2 the isomer shift comes out as +1.62 mm/s.", "By Löwdin's projections in the DFT code, Au1's d orbitals hold 9.69 electrons, and dxy + dx²−y² − (dxz + dyz)/2 − dz² is 0.00, with z along the axis of Vzz; Au2's d orbitals hold 9.67 electrons, and dxy + dx²−y² − (dxz + dyz)/2 − dz² is 0.00, with z along the axis of Vzz. These counts move charge from anions to cations, so they compare only between sites with like neighbours, and to about 0.03 electron. A positive imbalance makes Vzz more positive, but uneven p orbitals, which aren't counted, often outweigh it.", "The isomer shift is against a source in Pt, from the density at the nucleus by a straight line that is fitted to the measured shifts of 12 sites. It misses those by nearly a fifth of their range, so the shift isn't given as a value."]}, "run_times": {"this_property": ["r²SCAN single point with electric field gradients (10 atoms, 2,430 k-points): 31 s on 16 vCPUs (Intel Xeon).", "r²SCAN single point with electric field gradients on a coarser k-mesh as a check (10 atoms, 1,176 k-points): 73 s on 4 vCPUs (Intel Xeon).", "r²SCAN single point (10 atoms, 560 k-points): 31 s on 16 vCPUs (Intel Xeon).", "Together these used 21 vCPU-minutes."]}}